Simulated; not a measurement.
{"formula": "Tl2SrPuS4", "space_group": "P2/m", "property": "electric field gradients and quadrupole couplings", "method": {"name": "r²SCAN+rVV10", "program": "dft", "known_error": "In our tests on 74 crystals, none a known magnet or with a U, 83 quadrupole couplings lay typically 10% from the measured ones, but small ones can be far off, and in four salts with nearly degenerate d orbitals Fe's Mössbauer splittings were mostly 1.6 to 3 times too large."}, "notes": ["The gradients are for atoms at rest. Vzz is the tensor's principal value of largest size. A coupling is the size of eQVzz/h, for the isotope's tabulated quadrupole moment Q (Stone, IAEA, INDC(NDS)-0833, 2021). A site's number counts its element's sites in the structure's order.", "Spin–orbit coupling is left out, which can move the gradients at and beside Tl and Pu. In our tests it moved some heavy elements' by next to nothing, and Bi's in Bi₂Se₃ by over half.", "We haven't compared a gradient at Tl1 and Tl2 with measurement, so the known error doesn't cover it.", "The gradients are those of the magnetic state, whose order, uneven filling of the orbitals or slight distortion can give a site a gradient or an asymmetry that the structure's symmetry forbids. Where it makes a site's atoms differ, the largest is given. An NQR line leaves out the hyperfine field of that order, which would split it.", "The remaining notes are on the crystal's structure and ground state.", "A partly filled 5f shell has several states in r²SCAN, and a calculation can end in one that is up to 0.1 eV per atom above the lowest, with another gap and another ranking of the magnetic orders.", "r²SCAN puts the filled 5f levels of plutonium too high and the empty ones too low, so the real gap may be much wider than r²SCAN's.", "r²SCAN+rVV10 can choose the wrong magnetic order, or give one to a crystal that really has none."], "caution": "Some of these results are doubtful; see the notes after them.", "structure": {"cell": {"a": 7.191, "b": 4.154, "c": 7.72, "beta": 108.13}, "sites": [["Tl", "1a", 0, 0, 0], ["Tl", "1e", 0.5, 0.5, 0], ["Sr", "1f", 0, 0.5, 0.5], ["Pu", "1g", 0.5, 0, 0.5], ["S", "2m", 0.2661, 0, 0.7076], ["S", "2n", 0.2868, 0.5, 0.2973]], "relaxed_in": "r²SCAN+rVV10", "starting_structure": "a calculated one from the Alexandria database"}, "values": {"sites": {"Tl1": {"Vzz_1e21_V_per_m2": -5.17, "asymmetry": 0.09}, "Tl2": {"Vzz_1e21_V_per_m2": -6.82, "asymmetry": 0.44}, "Sr": {"Vzz_1e21_V_per_m2": 3.67, "asymmetry": 0.71, "isotope": "87Sr", "quadrupole_coupling_size_MHz": 27.1, "highest_NQR_line_MHz": 4.32}, "Pu": {"Vzz_1e21_V_per_m2": null}, "S1": {"Vzz_1e21_V_per_m2": 1.99, "asymmetry": 0.67, "Vzz_axis": "at 27° to its shortest bond (to Pu)", "isotope": "33S", "quadrupole_coupling_size_MHz": 3.33, "highest_NQR_line_MHz": 1.79}, "S2": {"Vzz_1e21_V_per_m2": 2.79, "asymmetry": 0.86, "Vzz_axis": "at 50° to its shortest bond (to Pu)", "isotope": "33S", "quadrupole_coupling_size_MHz": 4.68, "highest_NQR_line_MHz": 2.61}}}, "ground_state": {"method": "r²SCAN+rVV10", "program": "dft", "energy_above_hull_meV_per_atom": 37, "magnetic_order": "antiferromagnetic"}, "notes_on_the_results": {"notes": ["In 10²¹ V/m², Vzz comes out as +19.6 (asymmetry 0.10) at Pu. That isn't given as a value, since the f shell may be partly filled, and this calculation can't be relied on for which of its orbitals are filled.", "By Löwdin's projections, S1's p orbital along the axis of Vzz holds 1.50 electrons, and the two across it 1.56 each on average; S2's p orbital along the axis of Vzz holds 1.48 electrons, and the two across it 1.55 each on average. These counts move charge from anions to cations, so they compare only between sites with like neighbours, and to about 0.03 electron. In our tests an imbalance of under 0.2 electron followed the gradient poorly.", "Where the asymmetry is near 1, Vzz's sign and axis say little.", "The remaining notes are on the crystal's structure and ground state.", "The ground state's moments on plutonium are the spins alone, without the orbital moments that spin–orbit coupling brings. The real moments on plutonium, and their order, may be quite different, or they may vanish."]}, "run_times": {"this_property": ["r²SCAN+rVV10 single point with electric field gradients (16 atoms, 192 k-points, spin-polarised): 68 s on 16 vCPUs (Intel Xeon).", "r²SCAN+rVV10 single point (16 atoms, 192 k-points, spin-polarised): 89 s on 16 vCPUs (Intel Xeon).", "Together these used 42 vCPU-minutes."]}}